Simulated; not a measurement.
{"material": "amorphous SiO₂/largely crystalline HfO₂ with an oxide layer of 50% Hg and 50% Lu", "family": "dipole layers between amorphous silica and largely crystalline hafnia", "design": {"dopant": "Lu", "codopant": "Hg", "share": 50}, "added_cations_1e14_per_cm2": {"Hg": 3.63, "Lu": 3.63}, "method": "Learned potentials made this structure. NEP89 quenched the two films, and PET-MAD relaxed them, and then, with every mass set to 25 u, melted the middle of the stack at 5000 K, held it at 3200 K for 4.5 ps, cooled it to 1400 K in 9 ps and then to 100 K, and relaxed it. r²SCAN at 500 eV (PAW, Γ point, dipole correction) then relaxed it for up to 12 steps, towards 0.12 eV/Å. Atoms tagged 0 stayed where the potentials put them, and those tagged 2 moved as one body. The undoped stacks' and crystalline oxides' values were calculated beforehand in the DFT code, with the same PAW files. A threshold shift is the vacuum step of a blank, which is the same stack with a layer of HfO₂, less this stack's.", "check_against_measurements": "This method missed its check: for six elements, differences between mean shifts were 0.32 V off, where 0.25 was allowed and predicting no change gives 0.44. That supports a large change's direction, and not its size. The other quantities are unchecked. No measured shift was compared for Hg. No measured shift was compared for Lu.", "limits": "There is no silicon channel, gate metal or fixed charge, and the layer was put at the interface by hand. The potentials have no explicit long-range electrostatics. PET-MAD's energies favour large dipoles more than r²SCAN's do, so it probably exaggerates differences between layers. The slab's free faces can set its gap. The melt's height is fixed by an assumed volume for each oxide, which the added thickness mostly repeats.", "note": "This is one small glass. Its step scatters from glass to glass by 0.6 to 1.2 V, depending on the layer, so only the mean of many is a prediction. A state's shares are as the DFT code divides it among the atoms, and another division would give other shares.", "zero_of_the_shifts": "The blank only adds HfO₂ to HfO₂, which should shift nothing, yet its vacuum step lies 0.26 ± 0.05 V from that of the stack with no layer, for an unknown cause. So the zero of these shifts is unsure by about that much, and those from the blank were mostly more negative than the measured ones.", "r2SCAN": {"vacuum_step_hafnia_less_silica_eV": -1.006, "slab_gap_eV": 2.758, "highest_filled_state_shares": {"Si": 0.0, "O": 0.96, "Hf": 0.04, "Hg": 0.0, "Lu": 0.0}, "lowest_empty_state_shares": {"Si": 0.0, "O": 0.48, "Hf": 0.13, "Hg": 0.38, "Lu": 0.0}, "threshold_shift_V": 0.154, "largest_force_left_eV_per_angstrom": 0.835, "dopants": {"Hg": {"effective_coordination_number": 2.0, "oxygen_bond_angstrom": 2.168, "share_of_its_oxygens_on_Si": 0.57, "share_of_its_oxygens_on_Hf": 0.57}, "Lu": {"effective_coordination_number": 5.22, "oxygen_bond_angstrom": 2.212, "share_of_its_oxygens_on_Si": 0.53, "share_of_its_oxygens_on_Hf": 0.68}}, "Si_O_Si_bridges": 39, "oxygens_on_one_Si": 18, "O_O_bonds": 1}, "structure_from_the_learned_potentials": {"cell_angstrom": [10.5, 10.5, 29.0], "elements": "Si O Si O O O O O O Si O O O O Si Si O Si O Si O O O O Si O Si Si O O Si O O Si Si Si O O O Si O Si O O O Si Si Si Si O O O O O O O O O O O Si Si O O Si O O Si O O O O O O O Hf Hf O O Hf O O O Hf O O Hf O Hf O O Hf O Hf O O Hf Hf O O Hf O O Hf O O O O Hf Hf Hf O O O O O Hf O Hf O O O O O O O O Hf Hf O O O Hf Hf Hf O O O O O O Hf Hf O O O Hg O O Hg Lu O O O Lu O Hg O Lu Hg O Lu", "tags": "000101000011010100011110011110011111011001010010000110010001110111100011112121111121212121212111112212112121222211122122222112111221221212221222111111111111111111", "positions_angstrom": [[9.522, 5.212, 6.452], [1.116, 10.161, 7.663], [8.882, 2.516, 6.446], [9.943, 6.87, 17.506], [2.77, 6.05, 5.62], [7.816, 3.516, 15.953], [8.828, 3.955, 5.669], [6.67, 3.954, 9.018], [2.35, 8.626, 5.738], [1.227, 9.735, 6.073], [1.407, 7.65, 12.904], [9.963, 5.891, 12.287], [7.623, 1.512, 6.178], [4.626, 8.118, 10.226], [9.323, 7.994, 6.392], [3.334, 4.4, 9.207], [2.025, 3.406, 5.358], [4.542, 7.228, 8.903], [2.175, 1.933, 7.408], [2.444, 1.412, 13.398], [7.397, 1.506, 13.191], [0.778, 1.838, 9.606], [2.137, 2.029, 11.911], [5.944, 7.46, 8.084], [6.15, 8.318, 6.704], [3.79, 0.487, 12.983], [10.456, 7.42, 12.232], [9.943, 8.237, 9.444], [2.98, 0.42, 9.301], [8.635, 5.38, 7.82], [1.447, 2.0, 5.951], [8.11, 0.552, 10.84], [6.027, 2.011, 10.932], [6.262, 6.514, 16.402], [9.346, 4.496, 11.764], [1.251, 2.827, 10.827], [1.71, 0.561, 5.23], [4.253, 3.119, 9.489], [6.158, 9.997, 12.241], [3.375, 7.465, 6.188], [9.518, 6.581, 5.61], [6.847, 0.919, 11.807], [7.717, 8.217, 6.284], [4.232, 5.72, 9.523], [3.365, 7.484, 7.814], [2.111, 4.739, 6.334], [9.306, 7.368, 16.017], [8.258, 4.146, 8.795], [6.875, 0.624, 7.345], [3.033, 4.495, 7.629], [9.944, 7.774, 7.898], [6.613, 5.828, 17.906], [10.5, 3.36, 11.698], [5.924, 9.937, 6.797], [8.842, 2.826, 8.043], [8.305, 8.465, 9.848], [4.935, 7.755, 5.733], [0.576, 4.932, 6.832], [10.242, 9.147, 5.704], [10.191, 9.859, 9.653], [8.589, 10.113, 9.672], [5.765, 2.656, 9.457], [5.98, 1.523, 8.337], [0.263, 7.486, 10.569], [2.506, 7.342, 14.061], [8.887, 4.576, 10.197], [9.319, 8.515, 12.694], [1.67, 0.915, 8.56], [10.326, 1.927, 6.074], [8.086, 10.448, 8.19], [2.036, 4.122, 10.15], [2.624, 5.753, 14.459], [8.434, 0.7, 20.041], [4.966, 9.857, 17.996], [1.461, 4.676, 23.765], [9.522, 2.725, 16.632], [8.466, 6.121, 22.235], [1.388, 6.1, 20.061], [10.24, 8.969, 19.316], [6.455, 3.642, 17.492], [2.872, 2.579, 14.445], [1.587, 1.029, 20.106], [6.709, 2.285, 21.759], [10.278, 7.097, 19.497], [1.454, 2.232, 23.703], [8.106, 4.197, 12.701], [3.21, 3.528, 23.342], [5.802, 5.128, 15.691], [6.711, 3.535, 23.346], [8.553, 3.427, 18.401], [4.964, 9.926, 23.762], [4.95, 0.835, 16.615], [10.208, 7.528, 21.744], [3.374, 8.656, 17.148], [3.788, 10.074, 15.543], [2.625, 6.971, 17.973], [6.535, 0.158, 19.314], [6.689, 6.96, 19.629], [6.714, 10.255, 21.949], [8.467, 9.933, 23.76], [10.352, 0.345, 19.417], [3.214, 4.999, 21.95], [5.302, 2.759, 15.904], [3.283, 5.313, 18.946], [10.21, 10.254, 21.938], [9.461, 1.217, 15.257], [3.209, 2.278, 21.754], [10.365, 1.164, 17.663], [4.964, 0.869, 22.24], [10.214, 8.782, 23.328], [1.462, 0.866, 22.227], [10.202, 2.282, 21.748], [3.941, 7.898, 13.515], [4.922, 0.949, 20.16], [8.521, 6.242, 20.09], [8.462, 2.24, 23.711], [4.964, 6.117, 22.238], [4.945, 4.173, 13.358], [3.215, 8.78, 23.332], [6.724, 7.533, 21.753], [3.217, 7.526, 21.749], [3.216, 10.251, 21.941], [4.958, 4.678, 23.77], [3.198, 4.739, 16.954], [7.069, 8.746, 19.121], [1.463, 7.485, 23.697], [2.059, 3.723, 19.422], [3.847, 4.157, 15.113], [3.336, 2.122, 19.452], [8.473, 7.489, 23.71], [6.713, 5.006, 21.956], [4.752, 3.696, 18.872], [8.462, 0.873, 22.233], [1.463, 6.112, 22.231], [4.887, 9.612, 13.92], [4.957, 2.235, 23.716], [6.37, 10.3, 15.12], [4.969, 7.486, 23.708], [8.463, 4.683, 23.767], [10.212, 4.999, 21.946], [4.852, 6.26, 20.042], [6.719, 8.783, 23.338], [10.209, 3.529, 23.338], [1.465, 9.926, 23.752], [5.094, 7.582, 16.406], [1.841, 9.729, 17.637], [3.664, 9.874, 10.923], [2.1, 8.039, 15.485], [9.481, 8.992, 15.791], [7.345, 7.674, 11.861], [6.842, 3.397, 14.084], [7.688, 7.105, 15.879], [3.416, 1.588, 17.606], [10.214, 6.535, 15.024], [8.374, 10.256, 14.346], [6.561, 1.544, 17.847], [10.41, 3.695, 19.424], [0.435, 3.984, 16.537], [1.299, 5.896, 16.329], [5.61, 5.911, 12.399], [1.364, 0.448, 14.054], [0.721, 10.318, 15.966]]}, "structure_after_r2SCAN": {"cell_angstrom": [10.5, 10.5, 29.0], "elements": "Si O Si O O O O O O Si O O O O Si Si O Si O Si O O O O Si O Si Si O O Si O O Si Si Si O O O Si O Si O O O Si Si Si Si O O O O O O O O O O O Si Si O O Si O O Si O O O O O O O Hf Hf O O Hf O O O Hf O O Hf O Hf O O Hf O Hf O O Hf Hf O O Hf O O Hf O O O O Hf Hf Hf O O O O O Hf O Hf O O O O O O O O Hf Hf O O O Hf Hf Hf O O O O O O Hf Hf O O O Hg O O Hg Lu O O O Lu O Hg O Lu Hg O Lu", "tags": "000101000011010100011110011110011111011001010010000110010001110111100011112121111121212121212111112212112121222211122122222112111221221212221222111111111111111111", "positions_angstrom": [[9.522, 5.212, 6.452], [1.116, 10.161, 7.663], [8.882, 2.516, 6.446], [10.095, 6.528, 17.338], [2.77, 6.05, 5.62], [7.923, 3.034, 15.916], [8.828, 3.955, 5.669], [6.67, 3.954, 9.018], [2.35, 8.626, 5.738], [1.227, 9.735, 6.073], [1.521, 7.412, 12.825], [9.928, 5.847, 12.216], [7.623, 1.512, 6.178], [4.7, 8.01, 10.3], [9.323, 7.994, 6.392], [3.345, 4.38, 9.201], [2.025, 3.406, 5.358], [4.542, 7.228, 8.903], [2.175, 1.933, 7.408], [2.582, 1.199, 13.247], [7.516, 1.252, 13.15], [0.742, 1.809, 9.589], [2.183, 1.928, 11.85], [5.944, 7.46, 8.084], [6.15, 8.318, 6.704], [3.964, 0.372, 12.81], [10.526, 7.33, 12.189], [10.003, 8.214, 9.442], [3.002, 0.634, 9.353], [8.635, 5.38, 7.82], [1.447, 2.0, 5.951], [8.285, 0.63, 10.778], [6.129, 1.975, 10.915], [6.515, 6.004, 16.189], [9.401, 4.418, 11.739], [1.287, 2.769, 10.804], [1.71, 0.561, 5.23], [4.289, 3.131, 9.528], [6.31, 9.856, 11.96], [3.375, 7.465, 6.188], [9.518, 6.581, 5.61], [6.966, 0.83, 11.705], [7.717, 8.217, 6.284], [4.224, 5.721, 9.498], [3.365, 7.484, 7.814], [2.111, 4.739, 6.334], [9.484, 7.067, 15.859], [8.258, 4.146, 8.795], [6.875, 0.624, 7.345], [3.033, 4.495, 7.629], [9.944, 7.774, 7.898], [6.817, 5.198, 17.635], [10.574, 3.313, 11.715], [5.924, 9.937, 6.797], [8.842, 2.826, 8.043], [8.372, 8.494, 9.854], [4.935, 7.755, 5.733], [0.576, 4.932, 6.832], [10.242, 9.147, 5.704], [10.281, 9.826, 9.632], [8.696, 10.139, 9.632], [5.789, 2.647, 9.466], [5.98, 1.523, 8.337], [0.336, 7.428, 10.524], [2.629, 7.088, 13.945], [8.92, 4.516, 10.189], [9.486, 8.456, 12.678], [1.67, 0.915, 8.56], [10.326, 1.927, 6.074], [8.086, 10.448, 8.19], [2.05, 4.077, 10.139], [2.788, 5.504, 14.372], [8.588, 0.08, 19.806], [5.256, 9.393, 17.7], [1.651, 4.113, 23.494], [9.705, 2.272, 16.474], [8.656, 5.558, 21.964], [1.538, 5.558, 19.75], [10.898, 8.562, 18.957], [6.762, 3.015, 17.581], [2.925, 2.294, 14.403], [1.768, 0.538, 19.872], [6.899, 1.722, 21.488], [10.504, 6.707, 19.296], [1.644, 1.67, 23.432], [8.184, 4.033, 12.677], [3.4, 2.965, 23.071], [5.979, 4.898, 15.157], [6.901, 2.972, 23.075], [8.713, 2.856, 18.342], [5.154, 9.364, 23.491], [5.341, 0.35, 16.293], [10.398, 6.965, 21.473], [3.766, 8.166, 16.89], [4.043, 9.666, 15.312], [2.801, 6.695, 17.84], [6.713, -0.46, 19.116], [6.907, 6.375, 19.372], [6.904, 9.692, 21.678], [8.657, 9.37, 23.489], [10.509, -0.098, 19.24], [3.404, 4.436, 21.679], [5.378, 2.403, 15.95], [3.417, 4.881, 18.756], [10.4, 9.691, 21.667], [9.771, 0.86, 15.042], [3.399, 1.715, 21.483], [10.577, 0.688, 17.475], [5.154, 0.307, 21.969], [10.404, 8.219, 23.057], [1.652, 0.304, 21.956], [10.393, 1.719, 21.477], [4.064, 7.645, 13.404], [5.073, 0.361, 19.89], [8.755, 5.742, 19.821], [8.652, 1.677, 23.44], [5.154, 5.555, 21.968], [5.009, 3.662, 13.173], [3.405, 8.218, 23.061], [6.914, 6.97, 21.482], [3.407, 6.964, 21.478], [3.406, 9.688, 21.67], [5.148, 4.116, 23.499], [3.357, 4.415, 16.823], [7.283, 8.144, 18.849], [1.653, 6.922, 23.426], [2.257, 3.202, 19.205], [4.015, 3.837, 14.949], [3.498, 1.603, 19.334], [8.664, 6.926, 23.439], [6.903, 4.443, 21.685], [4.884, 3.026, 18.695], [8.652, 0.311, 21.962], [1.653, 5.55, 21.96], [5.004, 9.382, 13.541], [5.147, 1.673, 23.445], [6.517, 9.944, 14.869], [5.159, 6.923, 23.437], [8.653, 4.12, 23.496], [10.403, 4.437, 21.675], [5.062, 5.668, 19.764], [6.909, 8.22, 23.067], [10.399, 2.966, 23.067], [1.655, 9.364, 23.482], [5.326, 7.053, 16.446], [2.582, 9.919, 17.457], [3.727, 9.78, 10.52], [2.243, 7.807, 15.403], [9.66, 8.692, 15.693], [7.044, 7.352, 11.212], [6.973, 3.13, 14.018], [7.884, 6.743, 15.747], [3.355, 0.704, 17.386], [10.415, 6.254, 14.869], [8.602, 9.926, 14.086], [6.852, 0.939, 17.664], [10.612, 3.234, 19.279], [0.524, 3.635, 16.442], [1.412, 5.521, 16.192], [5.748, 5.397, 12.272], [1.57, 0.102, 13.826], [0.973, 9.983, 15.703]]}, "run_times": ["melt and quench of 2 cells with the learned potential PET-MAD, 64 runs (162 atoms): 2,402 to 5,779 s each on 4 vCPUs (AMD EPYC, Intel Xeon).", "r²SCAN relaxation, 122 runs (162 atoms): 155 to 1,559 s each on 16 vCPUs (AMD EPYC, Intel Xeon).", "HSE06 single point, 3 runs (162 atoms): 502 to 911 s each on 16 vCPUs (AMD EPYC, Intel Xeon)."]}